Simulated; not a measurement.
{"formula": "Ti4AlSnC2", "space_group": "P-6m2", "property": "Mössbauer parameters", "of": {"nucleus": "119Sn"}, "method": {"name": "r²SCAN", "program": "dft", "known_error": "In our tests its isomer shifts missed 27 measured ones by 0.12 mm/s on average, and its splittings were typically a quarter off, and too large for tin(II)."}, "notes": ["The parameters are for atoms at rest. Velocities are for the γ ray of 23.87 keV. The splitting has the sign of eQVzz, for the excited level's tabulated quadrupole moment Q of −132 mb (Stone, IAEA, INDC(NDS)-0833, 2021).", "The isomer shift is against CaSnO₃ or SnO₂, from the density at the nucleus by a straight line that is fitted to the measured shifts of 27 sites. How well it ranks similar crystals hasn't been tested.", "Spin–orbit coupling is left out, which can move the gradients at and beside Sn. In our tests it moved some heavy elements' by next to nothing, and Bi's in Bi₂Se₃ by over half."], "caution": "The crystal's structure or ground state is in some doubt; see the notes after the results.", "values": {"sites": {"Sn": {"isomer_shift_mm_per_s": 2.04, "quadrupole_splitting_mm_per_s": 2.45, "Vzz_1e21_V_per_m2": -29.6, "asymmetry": 0, "Vzz_axis": "along c"}}}, "structure": {"cell": {"a": 3.112, "c": 13.702}, "sites": [["Ti", "2g", 0, 0, 0.329], ["Ti", "2h", "1/3", "2/3", 0.1644], ["Al", "1a", 0, 0, 0], ["Sn", "1d", "1/3", "2/3", 0.5], ["C", "2i", "2/3", "1/3", 0.2472]], "relaxed_in": "r²SCAN", "starting_structure": "a calculated one from the Open Quantum Materials Database"}, "ground_state": {"method": "r²SCAN", "program": "dft", "energy_above_hull_meV_per_atom": 28, "magnetic_order": "none"}, "notes_on_the_results": {"notes": ["By Löwdin's projections, Sn's valence shell holds 1.44 s and 2.94 p electrons, of which the p orbital along the axis of Vzz holds 1.26 electrons, and the two across it 0.84 each on average. These counts move charge from anions to cations, so they compare only between sites with like neighbours, and to about 0.03 electron. In our tests such counts followed large changes of a gradient, but not always those of about 10%. In a few test crystals an s electron was worth about +3.6 mm/s of shift, and a p electron −0.4.", "The remaining notes are on the crystal's structure and ground state.", "Another structure of this formula, one from our own calculations in space group Pmmn, lies 27 meV per atom below the crystal."]}, "run_times": {"this_property": ["r²SCAN single point with electric field gradients (8 atoms, 4,056 k-points): 15 s on 16 vCPUs (AMD EPYC).", "r²SCAN single point with electric field gradients (8 atoms, 2,000 k-points): 23 s on 4 vCPUs (AMD EPYC).", "r²SCAN single point (8 atoms, 1,024 k-points): 16 s on 4 vCPUs (AMD EPYC).", "Together these used 6.6 vCPU-minutes."]}}